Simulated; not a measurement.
{"formula": "Cd2SnO4", "space_group": "Pbam", "property": "relaxed structure and ground state", "method": {"name": "HSEsol", "program": "dft", "in_general": "The crystal is relaxed with density functional theory in a plane-wave PAW code, using HSEsol, a hybrid of PBEsol with a quarter of exact exchange at short range, with spin. DFT starts from a learned potential's guess (PET-MAD or PET-OMat) where that lies near the starting structure, and from the starting structure too where the guess goes far. A few collinear magnetic orders are tried wherever a moment survives, and the relaxation keeps the starting symmetry unless such an order lowers it. All this is at 0 K, for perfectly ordered crystals, without zero-point energy, spin–orbit coupling, a Hubbard U or long-range dispersion forces. Here r²SCAN relaxes each crystal first and searches its magnetic orders. HSEsol then relaxes it again on a coarser k-mesh, and its energy is corrected to the usual mesh by the change that r²SCAN shows between the two. In HSE06, where we tested it, that leaves an error of about 2 meV per atom in an insulator, and up to 20 in a metal. Where both functionals give a crystal no moments and a gap of over 0.15 eV, and r²SCAN shows that the coarser mesh displaces its structure, that is corrected in the same way.", "caveats": ["HSEsol keeps HSE06's screening length, which HSE06's authors chose partly by its agreement with 13 solids' measured band gaps, and this crystal may have been among them."]}, "structure": {"cell": {"a": 5.521, "b": 9.845, "c": 3.169}, "sites": [["Cd", "4g", 0.0599, 0.3233, 0], ["Sn", "2b", 0, 0, 0.5], ["O", "4g", 0.2345, 0.0405, 0], ["O", "4h", 0.1362, 0.8081, 0.5]], "relaxed_in": "HSEsol", "starting_structure": "a measured one from the Crystallography Open Database", "before_relaxation": {"space_group": "Pbam", "cell": {"a": 5.546, "b": 9.888, "c": 3.193}, "sites": [["Cd", "4g", 0.058, 0.32, 0], ["Sn", "2b", 0, 0, 0.5], ["O", "4g", 0.21, 0.05, 0], ["O", "4h", 0.13, 0.81, 0.5]]}}, "values": {"volume_Å3_per_atom": 12.3, "density_g_per_cm3": 7.86, "formation_energy_eV_per_atom": -1.421, "band_gap_eV": 2.1, "least_direct_gap_eV": 2.14, "magnetic_order": "none"}, "measured": ["Measured at an unlisted temperature: a = 5.546 Å, b = 9.888 Å and c = 3.193 Å (Trömel, Zeitschrift für anorganische und allgemeine Chemie 371, 237, 1969; COD 1522049). The relaxed volume is 1.6% smaller. In the measured cell, the relaxed fractional coordinates put every atom within 0.17 Å of its measured place."], "notes_on_the_results": {"notes": ["Relaxed Cd₂SnO₄: space group Pbam, 14 atoms in the primitive cell, 12.30 Å³ per atom, 7.86 g/cm³", "Neighbours: Cd has 7 O (6 at 2.24 to 2.42 and 1 at 2.95 Å) and 4 Cd (2 at 3.12 and 2 at 3.17 Å). Sn has 6 O (2 at 2.03 and 4 at 2.08 Å) [SnO₆ octahedron, angles 81 to 99°]. O1 has 2 Sn at 2.08 Å and 3 Cd (1 at 2.24, 1 at 2.42 and 1 at 2.95 Å). O2 has 1 Sn at 2.03 Å and 4 Cd at 2.31 Å. The shortest Sn–Sn distance is 3.17 Å and Cd–Sn 3.38 Å.", "DFT ends in this structure both from the starting structure and from a learned potential's guess. Those two relaxations were in r²SCAN, from whose result HSEsol went on.", "Formation energy: −1.421 eV per atom, from hcp Cd (space group P6_3/mmc), grey Sn (space group Fd-3m) and O₂ molecules.", "Magnetism: no moments.", "r²SCAN had relaxed the crystal to 12.68 Å³ per atom.", "Band gap (HSEsol): 2.10 eV, indirect, from the zone-boundary point k = (0, 0, 0.5) to Γ. The least direct gap is 2.14 eV, at Γ. On this structure r²SCAN's gap is 1.27 eV, and its least direct gap is 1.29 eV. Here k is in the reciprocal axes of the conventional cell."]}, "run_times": {"this_calculation": ["r²SCAN single point (14 atoms, 60 k-points, spin-polarised): 15 s on 16 vCPUs (Intel Xeon).", "r²SCAN single point, 4 runs (14 atoms): from 8 s (60 k-points, spin-polarised) to 33 s (240 k-points) on 4 vCPUs, summing to 61 s.", "r²SCAN relaxation (14 atoms, 60 k-points, 5 steps): 4 s on 16 vCPUs (AMD EPYC).", "r²SCAN relaxation (14 atoms, 36 k-points, 6 steps): 10 s on 4 vCPUs (AMD EPYC 9R14).", "HSEsol relaxation (14 atoms, 30 k-points, 5 steps): 2.2 min on 16 vCPUs (AMD EPYC).", "r²SCAN single point with band energies (14 atoms, 60 k-points, bands at 96 k-points): 5 s on 16 vCPUs (AMD EPYC).", "r²SCAN single point with band energies (14 atoms, 60 k-points, bands at 11 k-points): 12 s on 4 vCPUs (Intel Xeon).", "HSEsol single point with band energies (14 atoms, 135 k-points, bands at 1 k-point): 47 s on 16 vCPUs (AMD EPYC).", "Together these used 59 vCPU-minutes."]}}